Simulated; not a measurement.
{"formula": "LaCuSe2", "space_group": "P2_1/c", "property": "point defect", "of": {"defect": "Zr on La's site"}, "method": {"name": "r²SCAN supercell at one k-point, searched from several starting structures in PBEsol, corrected for its size, and set against HSE06's band edges", "program": "VASP 6.6.1, with our DFT code for the band edges and the permittivity, and pydefect 0.10.1 for the correction"}, "notes": ["Charges from +1 to −1 were calculated, in a supercell of 48 atoms whose images lie 10.2 Å apart. There, at one mean-value k-point, away from Γ, VASP relaxed eleven defect structures with PBEsol, and then, with r²SCAN, the best at each charge that the defect held. A relaxation stops, often at its first step in the second functional, once it is predicted to gain under 4 meV more in the first or 8 meV in the second, and that gain is counted. One that runs out of steps may have up to 50 meV left. The size correction (after Kumagai and Oba) uses a static permittivity of 17 to 21 by axis.", "Only the nearest neighbours are listed, so longer bonds may be left out.", "The remaining notes are on the crystal's structure and ground state.", "r²SCAN puts Cu's and Ag's filled d levels too high, so such a compound's gap is typically 0.6 to 1.1 eV too narrow, and can close."], "caution": "Some of these results are doubtful; see the notes after them.", "values": {"host_band_gap_eV": 1.72, "stable_charges": [1, 0], "further_charges_may_be_stable": true, "transition_levels": [{"charges": "+1/0", "above_valence_band_eV": null, "below_conduction_band_eV": null}], "formation_energy_with_fermi_level_at_valence_band_top_eV": {"+1": 0.36, "0": null, "-1": 3.49}, "formation_energy_with_fermi_level_in_mid_gap_eV": 1.23, "growth_for_these_energies": {"favours_the_defect": "most", "chemical_potentials_from_elements_at_0_K_eV": {"Zr": -3.78, "La": -5.14}, "in_equilibrium_with": ["elemental Cu", "solid Cu₂ZrSe₃ (structure by analogy)", "solid La₂ZrSe₅ from the Materials Project"]}, "unpaired_electrons": {"+1": 0, "0": 1}}, "structure": {"cell": {"a": 6.853, "b": 7.596, "c": 7.24, "beta": 97.26}, "sites": [["La", "4e", 0.191, 0.0503, 0.2999], ["Cu", "4e", 0.4314, 0.6571, 0.452], ["Se", "4e", 0.0901, 0.7249, 0.4985], ["Se", "4e", 0.4088, 0.1144, 0.7229]], "relaxed_in": "r²SCAN", "starting_structure": "a measured one from the Crystallography Open Database"}, "ground_state": {"method": "r²SCAN", "program": "our DFT code", "energy_above_hull_meV_per_atom": 0, "magnetic_order": "none"}, "notes_on_the_results": {"notes": ["Aligned by the mean electrostatic potential, HSE06's valence-band top lies 0.42 eV below r²SCAN's, and its conduction-band bottom 0.09 eV above r²SCAN's, whose gap is 1.21 eV with the supercell's settings. Unless it is said below, a deep level stays put while those edges move, so its depth changes by that edge's shift.", "It isn't known whether the defect can turn negative.", "At a charge of +1, it has 7 Se at 2.75 to 3.46 Å and 3 Cu at 3.35 to 3.44 Å, where La had 7 Se at 2.98 to 3.27 Å and 3 Cu at 3.45 to 3.55 Å. At a charge of 0 the defect has the localised electron. 51% of its orbital is on one Zr. The Zr's 7 bonds to Se, of 2.75 to 3.46 Å, change by between −0.01 and +0.08 Å.", "The following capture's numbers are only for information, and aren't settled, since the energy of one of its two charges isn't. At a charge of 0 the defect can capture a hole from the valence-band top, which frees 1.35 eV. The atoms then move, by 2.1 amu^½ Å in mass-weighted distance, and give 0.17 eV to phonons, so the emission peaks at 1.18 eV. Of that relaxation, 0.09 eV is the correction for the cell's size, mostly for the ions' polarisation beyond it. The motion and its forces are only those within the cell. They relax too little within the cell for the phonons' energy to be told from noise, but by a classical estimate the band is 0.22 eV wide at half its height at 300 K. As it came, that energy is 18 meV, for a Huang–Rhys factor of 9.1, which is only for information. The two states' parabolas cross 2.1 eV up, which is the classical barrier to capture without light. Any error in HSE06's gap passes into these energies.", "Where Zr has a partly filled d or f shell, its levels are less sure, since r²SCAN misplaces such a shell. Much of the conduction-band bottom lies on La, whose 4f levels r²SCAN misplaces, so the defect's levels are less sure than usual.", "At a charge of 0 the electron is loosely trapped. In our tests such ones came out up to 1.1 eV deeper than in HSE06, so that charge's energy and levels aren't settled.", "These numbers aren't settled, and are only for information. With the Fermi level at the valence-band top, the formation energy came out at 1.71 eV at a charge of 0. A localised carrier's energy is from an orbital of the distorted cell without it, and moves with its band edge from r²SCAN to HSE06. Counted from the valence-band top, the runs put the level (+1/0) at 1.35 eV."], "on_the_method": {"known_error": "Twenty donors' levels were 0.15 eV from measured ones on average, but the seven deeper than 0.1 eV were 0.4 off and the worst 1.4; formation energies were 0.5 eV off for Schottky and Frenkel pairs, nearly all in halides, and a like calculation of neutral oxygen vacancies was 0.8 eV off."}}, "run_times": {"this_property": ["Our DFT code, r²SCAN single point (16 atoms, 36 k-points): 19 s on 4 vCPUs (AMD EPYC).", "Our DFT code, HSE06 single point with band energies (16 atoms, 40 k-points, bands at 1 k-point): 4.7 min on 16 vCPUs (AMD EPYC).", "Our DFT code, r²SCAN single point with band energies (16 atoms, 60 k-points, bands at 4 k-points): 26 s on 4 vCPUs (AMD EPYC).", "Our DFT code, r²SCAN DFPT Γ-point phonons, permittivity and Born charges with their ground state (16 atoms, 60 k-points, further k-points of its own for the field's response): 4.2 min on 16 vCPUs (AMD EPYC).", "pydefect, finite-size charge corrections, 16 runs: 2 to 3 s each on 4 vCPUs, summing to 39 s.", "Its runs, timed or not, include those on the perfect crystal, and any on an element, but not those behind its hull of competing phases."]}}